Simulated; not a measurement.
{"formula": "Ba2CaAg2", "space_group": "P4/mbm", "property": "plasma frequency and Fermi velocity", "method": {"name": "r²SCAN", "program": "The DFT code and BoltzTraP2 26.3.1", "known_error": "In our tests on 28 metals, its plasma frequencies missed the measured ones by 13% in the median and were mostly too high, most of all in the magnets Fe and FeSn, at 1.7 and 2.6 times the measured."}, "notes": ["BoltzTraP2 interpolated the bands from 399 irreducible k-points. The sums over the Fermi surface are at 300 K, without spin–orbit coupling. The plasma frequency is Drude's, unscreened. All electrons are taken to have one mean free path λ, which isn't calculated. Correlations that make electrons heavier are left out."], "values": {"plasma_frequency_eV": 2.44, "rms_fermi_velocity_1e5_m_per_s": 3.65, "resistivity_times_mean_free_path_1e-16_ohm_m2": 31.5, "lowest_plasma_frequency_eV": 2.34, "highest_plasma_frequency_eV": 2.49, "resistivity_times_mean_free_path_along_best_axis_1e-16_ohm_m2": 30.4, "resistivity_times_mean_free_path_along_worst_axis_1e-16_ohm_m2": 33.8}, "structure": {"cell": {"a": 8.778, "c": 4.772}, "sites": [["Ba", "4g", 0.1709, 0.6709, 0], ["Ca", "2b", 0, 0, 0.5], ["Ag", "4h", 0.379, 0.879, 0.5]], "relaxed_in": "r²SCAN", "starting_structure": "a calculated one from the Alexandria database"}, "ground_state": {"method": "r²SCAN", "program": "dft", "energy_above_hull_meV_per_atom": 14, "magnetic_order": "none"}, "notes_on_the_results": {"notes": ["The plasma frequency is 2.49 eV in the ab plane and 2.34 along c, with a root mean square of 2.44. On their own k-mesh, these sums have 0.63 states per eV and atom at the Fermi level.", "The resistivity times λ is 30.4 × 10⁻¹⁶ Ω m² in the ab plane and 33.8 along c, with a harmonic mean of 31.5."]}, "run_times": {"this_property": ["r²SCAN single point with band energies (10 atoms, 128 k-points, bands at 33 k-points): 24 s on 4 vCPUs (AMD EPYC).", "r²SCAN single point with band energies, 6 runs (10 atoms, 128 k-points): from 11 s (bands at 74 k-points) to 24 s (bands at 320 k-points) on 16 vCPUs (AMD EPYC), summing to 1.9 min.", "BoltzTraP2, band interpolation and Boltzmann transport, 4 runs (10 atoms, 8 bands): from 2 s (33 irreducible k-points) to 4 s (399 irreducible k-points) on 4 vCPUs (Intel Xeon), summing to 11 s.", "Together these used 32 vCPU-minutes."]}}